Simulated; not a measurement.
{"formula": "Sc5Ir6Zn", "space_group": "Immm", "property": "orbital make-up of the electronic states", "method": {"name": "r²SCAN, with Löwdin's projections of the states", "program": "our DFT code", "known_error": "In our tests on 61 crystals, our DFT code and VASP agreed within 0.05 eV on a centre and 1 point on a share nine times in ten, but another choice of orbitals often changes a share by 10 to 60% of itself, and typically moves a centre by 0.1 eV, or by 0.3 for an early metal's d and 0.7 for a metal's p."}, "notes": ["Our DFT code projects the states on free atoms' orbitals, made orthogonal by Löwdin's method, and our own script averages over energy, so counts and shares are approximate.", "A shell's centre is the mean energy of the middle 80% of its filled states, over all its element's atoms, and its marks are the means around their 10% and 90% points. Its count includes its share of the bonds, so a formally empty shell has one too.", "In our tests against measurement (in arXiv:1505.05245 and arXiv:2007.11150), r²SCAN put the d states of Zn and Cd 1.6 to 3.2 eV too high.", "Energies are from the Fermi level, and states are counted down to −12 eV, or −17 for Sc 3d and Zn 3d. A shell may have gaps between its marks, so its centre is a mean and needn't be a level. Weight in a distant band can pull a mark far out, and the centre too.", "Densities of states are of both spins, and are converged to about 5%, except beside narrow peaks and in dips. Those at the Fermi level are averaged over about 0.1 eV, so beside a steep edge they take in its tail.", "The rest of the states lies in shells that aren't named, such as most elements' outer s, or in no orbital, as between the atoms. Most metals' empty p shells aren't projected on, so their neighbours' counts and shares take in part of that weight.", "The d shell of Sc is wide enough to take in part of the neighbours' states, so its weight in the filled states and at the Fermi level can be too high.", "These states are calculated without spin–orbit coupling, which would split Ir 5d."], "structure": {"cell": {"a": 4.488, "b": 6.368, "c": 13.448}, "sites": [["Sc", "2a", 0, 0, 0], ["Sc", "4i", 0, 0, 0.339], ["Sc", "4j", 0.5, 0, 0.1676], ["Ir", "4h", 0, 0.2507, 0.5], ["Ir", "8l", 0, 0.2505, 0.1662], ["Zn", "2d", 0.5, 0, 0.5]], "relaxed_in": "r²SCAN", "starting_structure": "a calculated one from the Alexandria database"}, "values": {"filled_shells": {"Sc 3d": {"electrons_per_atom": 1.9, "centre_eV": -2.79, "lower_mark_eV": -4.7, "upper_mark_eV": -0.7}, "Ir 5d": {"electrons_per_atom": 8.1, "centre_eV": -2.76, "lower_mark_eV": -4.3, "upper_mark_eV": -1.3}, "Zn 3d": {"electrons_per_atom": 10.0, "centre_eV": -6.9, "lower_mark_eV": -7.0, "upper_mark_eV": -6.2}}, "states_at_the_fermi_level_per_eV_per_atom": 0.29, "mean_states_per_eV_per_atom_in_ranges_from_the_fermi_level": {"−1.5 to 0 eV": 0.58, "−0.3 to 0 eV": 0.36, "0 to 0.3 eV": 0.2, "0 to 1.5 eV": 0.39}, "shares_at_the_fermi_level_percent": {"Sc 3d": 40, "Ir 5d": 27, "the rest": 32}, "states_at_the_fermi_level_per_eV_per_atom_of_its_element": {"Sc 3d": 0.28, "Ir 5d": 0.16, "Zn 3d": 0.013}}, "ground_state": {"method": "r²SCAN", "program": "our DFT code", "energy_above_hull_meV_per_atom": 7, "magnetic_order": "none"}, "notes_on_the_results": {"notes": ["Within 1.5 eV of the Fermi level the density of states, per eV and atom and averaged over about 0.1 eV, is highest (1.26) at the lower end of that range. Within 1.5 eV of the Fermi level it is lowest (0.097) at +0.40 eV."]}, "run_times": {"this_property": ["Our DFT code, r²SCAN single point with density of states (12 atoms, 8×8×8 k-mesh, 16×16×16 k-mesh for the density of states): 1.9 min on 16 vCPUs (AMD EPYC)."]}}